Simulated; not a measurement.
{"formula": "Au5In2Ge2", "space_group": "C2/m", "property": "orbital make-up of the electronic states", "method": {"name": "r²SCAN, with Löwdin's projections of the states", "program": "our DFT code", "known_error": "In our tests on 61 crystals, our DFT code and VASP agreed within 0.05 eV on a centre and 1 point on a share nine times in ten, but another choice of orbitals often changes a share by 10 to 60% of itself, and typically moves a centre by 0.1 eV, or by 0.3 for an early metal's d and 0.7 for a metal's p."}, "notes": ["Our DFT code projects the states on free atoms' orbitals, made orthogonal by Löwdin's method, and our own script averages over energy, so counts and shares are approximate.", "A shell's centre is the mean energy of the middle 80% of its filled states, over all its element's atoms, and its marks are the means around their 10% and 90% points. Its count includes its share of the bonds, so a formally empty shell has one too.", "Energies are from the Fermi level, and states are counted down to −12 eV, or −17 for In 5s, In 5p, Ge 4s and Ge 4p. A shell may have gaps between its marks, so its centre is a mean and needn't be a level. Weight in a distant band can pull a mark far out, and the centre too.", "Densities of states are of both spins, and are converged to about 5%, except beside narrow peaks and in dips. Those at the Fermi level are averaged over about 0.1 eV, so beside a steep edge they take in its tail.", "The rest of the states lies in shells that aren't named, such as most elements' outer s, or in no orbital, as between the atoms. Most metals' empty p shells aren't projected on, so their neighbours' counts and shares take in part of that weight.", "These states are calculated without spin–orbit coupling, which would split Au 5d and In 5p."], "structure": {"cell": {"a": 13.338, "b": 4.171, "c": 8.378, "beta": 124.82}, "sites": [["Au", "2a", 0, 0, 0], ["Au", "4i", 0.0852, 0, 0.7504], ["Au", "4i", 0.3953, 0, 0.6913], ["In", "4i", 0.3393, 0, 0.9767], ["Ge", "4i", 0.1575, 0, 0.5254]], "relaxed_in": "r²SCAN", "starting_structure": "a calculated one from the Alexandria database"}, "values": {"filled_shells": {"Au 5d": {"electrons_per_atom": 9.6, "centre_eV": -5.01, "lower_mark_eV": -6.4, "upper_mark_eV": -3.5}, "In 5s": {"electrons_per_atom": 1.3, "centre_eV": -5.71, "lower_mark_eV": -8.9, "upper_mark_eV": -1.0}, "In 5p": {"electrons_per_atom": 2.1, "centre_eV": -4.09, "lower_mark_eV": -8.1, "upper_mark_eV": -0.7}, "Ge 4s": {"electrons_per_atom": 1.7, "centre_eV": -8.51, "lower_mark_eV": -10.8, "upper_mark_eV": -1.8}, "Ge 4p": {"electrons_per_atom": 2.7, "centre_eV": -3.73, "lower_mark_eV": -7.0, "upper_mark_eV": -0.6}}, "states_at_the_fermi_level_per_eV_per_atom": 0.34, "mean_states_per_eV_per_atom_in_ranges_from_the_fermi_level": {"−1.5 to 0 eV": 0.34, "−0.3 to 0 eV": 0.34, "0 to 0.3 eV": 0.33, "0 to 1.5 eV": 0.35}, "shares_at_the_fermi_level_percent": {"Ge 4p": 31, "In 5p": 22, "Au 5d": 16, "In 5s": 8, "Ge 4s": 6, "the rest": 17}, "states_at_the_fermi_level_per_eV_per_atom_of_its_element": {"Au 5d": 0.099, "In 5s": 0.12, "In 5p": 0.33, "Ge 4s": 0.091, "Ge 4p": 0.47}}, "ground_state": {"method": "r²SCAN", "program": "our DFT code", "energy_above_hull_meV_per_atom": 80, "magnetic_order": "none"}, "notes_on_the_results": {"notes": ["Within 1.5 eV of the Fermi level the density of states, per eV and atom and averaged over about 0.1 eV, is highest (0.38) at the upper end of that range. Within 1.5 eV of the Fermi level it is lowest (0.30) at +1.10 eV."]}, "run_times": {"this_property": ["Our DFT code, r²SCAN single point with density of states (9 atoms, 10×10×10 k-mesh, 18×18×18 k-mesh for the density of states): 2.1 min on 16 vCPUs (AMD EPYC)."]}}